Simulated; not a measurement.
{"formula": "Rh2GeSb", "space_group": "P2_1/m", "property": "Bader charges", "method": {"name": "r²SCAN, with Bader's analysis of the density", "program": "our DFT code", "known_error": "In our tests on over 100 crystals, our DFT code's and VASP's mean charges of an element differed by 0.01 e in the median, and by about 0.3 e at most, in perchlorates, where our DFT code's match a calculation with all the electrons."}, "notes": ["Sites are numbered by element in the order of the structure's list, and are given only where an element's atoms differ by 0.05 e or more.", "A Bader charge is not an oxidation state: in a salt it's usually smaller, and in an alloy it also counts how the atoms share the space.", "Our own script averages the atoms' charges, and gives any maximum of the density on a bond between two like atoms of a non-metal or metalloid to those atoms.", "Electrons between the atoms, as in an electride, count as an atom's unless the density has a maximum there.", "The values leave out spin–orbit coupling."], "structure": {"cell": {"a": 5.676, "b": 3.739, "c": 6.392, "beta": 90.17}, "sites": [["Rh", "2e", 0.0018, 0.25, 0.2198], ["Rh", "2e", 0.4957, 0.25, 0.3112], ["Ge", "2e", 0.8057, 0.25, 0.5803], ["Sb", "2e", 0.2992, 0.25, 0.9115]], "relaxed_in": "r²SCAN", "starting_structure": "a calculated one from the Open Quantum Materials Database"}, "values": {"mean_charges_e": {"Rh": -0.46, "Ge": 0.41, "Sb": 0.51}, "charges_of_unlike_sites_e": {"Rh1": -0.5, "Rh2": -0.42}, "mean_basin_volumes_Å3": {"Rh": 17.2, "Ge": 14.6, "Sb": 18.8}}, "ground_state": {"method": "r²SCAN", "program": "our DFT code", "energy_above_hull_meV_per_atom": 17, "magnetic_order": "none"}, "notes_on_the_results": {"notes": ["The remaining notes are on the crystal's structure and ground state.", "The crystal lies 17 meV per atom above another structure of this formula, one built by analogy with a form of Rh₂GeP, in space group P2_1/c."]}, "run_times": {"this_property": ["Our DFT code, r²SCAN single point with Bader charges (8 atoms, 648 k-points): 15 s on 16 vCPUs (AMD EPYC)."]}}